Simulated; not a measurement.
{"formula": "Ti4MoPd", "space_group": "P4/mmm", "property": "electric field gradients and quadrupole couplings", "method": {"name": "r²SCAN", "program": "our DFT code", "known_error": "In our tests on 74 crystals, 83 quadrupole couplings of various elements lay typically 10% from the measured ones, and within 25% four times in five, though small ones can be far off."}, "notes": ["The gradients are for atoms at rest. Vzz is the tensor's principal value of largest size. A coupling is the size of eQVzz/h, for the isotope's tabulated quadrupole moment Q (Stone, IAEA, INDC(NDS)-0833, 2021). A site's number counts its element's sites in the structure's order.", "The gradient at Pd is what is left of large parts that cancel. In our repeats of gradients over 0.3 × 10²¹ V/m² that passed our other checks, our DFT code's and VASP's sizes differed by over a quarter at 3 of 36 sites of Pd and 12 of 55 of Pt."], "caution": "Some of these results are doubtful; see the notes after them.", "values": {"sites": {"Ti1": {"Vzz_1e21_V_per_m2": 0.17, "asymmetry": 0.0, "Vzz_axis": "along c", "isotope": "49Ti", "quadrupole_coupling_size_MHz": 1.03, "highest_NQR_line_MHz": 0.22}, "Ti2": {"Vzz_1e21_V_per_m2": 2.79, "asymmetry": 0.0, "Vzz_axis": "along c (towards a neighbouring Ti)", "isotope": "49Ti", "quadrupole_coupling_size_MHz": 16.6, "highest_NQR_line_MHz": 3.56}, "Mo": {"Vzz_1e21_V_per_m2": 2.85, "asymmetry": 0.0, "isotope": "95Mo", "quadrupole_coupling_size_MHz": 1.52, "highest_NQR_line_MHz": 0.455}, "Pd": {"Vzz_1e21_V_per_m2": -8.64, "asymmetry": 0.0, "isotope": "105Pd", "quadrupole_coupling_size_MHz": 138, "highest_NQR_line_MHz": 41.4}}}, "structure": {"cell": {"a": 3.169, "c": 9.567}, "sites": [["Ti", "2g", 0, 0, 0.3355], ["Ti", "2h", 0.5, 0.5, 0.1567], ["Mo", "1a", 0, 0, 0], ["Pd", "1d", 0.5, 0.5, 0.5]], "relaxed_in": "r²SCAN", "starting_structure": "a calculated one from the Alexandria database"}, "ground_state": {"method": "r²SCAN", "program": "our DFT code", "energy_above_hull_meV_per_atom": 60, "magnetic_order": "none"}, "notes_on_the_results": {"notes": ["At Mo and Pd, a coarser mesh of k-points may change the gradient by up to a quarter, or by 0.04 × 10²¹ V/m² where it is small."]}, "run_times": {"this_property": ["Our DFT code, r²SCAN single point with electric field gradients (6 atoms, 3,888 k-points): 13 s on 16 vCPUs (AMD EPYC).", "Our DFT code, r²SCAN single point with electric field gradients (6 atoms, 1,960 k-points): 18 s on 4 vCPUs (AMD EPYC).", "Together these used 4.7 vCPU-minutes."]}}